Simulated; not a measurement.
{"formula": "Ac2MnFeO6", "space_group": "Cmmm", "property": "magnetic ground state among collinear orders", "method": {"name": "r²SCAN+U (U = 1.7 eV on Mn and 2.5 eV on Fe)", "program": "dft", "known_error": "On oxides and halides with a U in our tests, it told rightly whether a magnet has a net moment or is an antiferromagnet in 158 of 184, missed measured ordered moments by 0.3 μB on average, and gave an order to 10 of 11 that really have none."}, "notes": ["The moments are spins alone, and a site's is that within a sphere whose radius is about 0.4 of its atom's shortest bond.", "A label such as O4 counts that element's sites, in the structure's order.", "The values with spin–orbit coupling rest on a further run, with no atom moved and the spins started along c. All the others leave it out.", "In our tests on oxides, the gap in r²SCAN with a U missed measured ones by 0.5 eV on average, and was about as often too wide as too narrow.", "With a U, an order of the d orbitals can distort a crystal far more than it really does."], "caution": "Some of these results are doubtful; see the notes after them.", "values": {"magnetic_order": "antiferromagnetic", "kind_of_order_is_decided_in_this_method": true, "net_moment_μB_per_formula_unit": 0.0, "site_moments_μB": {"Mn": [3.27, -3.27], "Fe": [3.88, -3.88], "O4": [0.05, -0.05], "O3": [0.07, -0.07]}, "with_spin_orbit": {"sizes_of_spin_moments_μB": {"Mn": 3.27, "Fe": 3.88}}, "without_it_on_the_same_k_points": {"sizes_of_spin_moments_μB": {"Mn": 3.27, "Fe": 3.88}}, "list_of_orders": [{"order": "parallel spins", "energy_meV_per_magnetic_atom": 0}, {"order": "spins opposed in half of the Fe–Mn pairs at 3.93 Å, none at 3.97 Å, none of the Mn–Mn pairs at 4.00 Å and none of the Fe–Fe pairs at 4.00 Å", "energy_meV_per_magnetic_atom": 15.9}, {"order": "Fe opposed to Mn (spins opposed in all of the Fe–Mn pairs at 3.93 Å, all at 3.97 Å, none of the Mn–Mn pairs at 4.00 Å and none of the Fe–Fe pairs at 4.00 Å)", "energy_meV_per_magnetic_atom": 33}, {"order": "the ground state's order (spins opposed in all of the Fe–Mn pairs at 3.93 Å, none at 3.97 Å, all of the Mn–Mn pairs at 4.00 Å and all of the Fe–Fe pairs at 4.00 Å)", "energy_meV_per_magnetic_atom": 54}, {"order": "spins opposed in all of the Fe–Mn pairs at 3.93 Å, all at 3.97 Å, all of the Mn–Mn pairs at 4.00 Å and all of the Fe–Fe pairs at 4.00 Å", "energy_meV_per_magnetic_atom": 72}]}, "structure": {"cell": {"a": 7.813, "b": 8.141, "c": 3.959}, "sites": [["Mn", "2a", 0, 0, 0], ["Fe", "2b", 0.5, 0, 0], ["Ac", "4f", 0.25, 0.25, 0.5], ["O", "2c", 0.5, 0, 0.5], ["O", "2d", 0, 0, 0.5], ["O", "4g", 0.243, 0, 0], ["O", "4i", 0, 0.2572, 0]], "relaxed_in": "r²SCAN+U (U = 1.7 eV on Mn and 2.5 eV on Fe)", "starting_structure": "a calculated one from the Alexandria database"}, "ground_state": {"method": "r²SCAN+U", "program": "dft", "energy_above_hull_meV_per_atom": 33}, "notes_on_the_results": {"notes": ["By their coarse meshes of k-points, the list's energies can be several meV off.", "The crystal's relaxation began in space group P4/mmm with 10 atoms in the primitive cell, and didn't keep that symmetry.", "Spins are parallel out to 3.91 Å, and opposed in all of the Fe–Fe pairs at 3.96 Å and in all of the Mn–Mn pairs at 3.96 Å. The pairs that O bridges at over 140° are Fe–O–Mn at 3.91 Å (180°) and 4.07 Å (180°), half opposed; Fe–O–Fe at 3.96 Å (180°), all opposed; and Mn–O–Mn at 3.96 Å (180°), all opposed.", "This is the lowest state found from 13 collinear starts. The list's distances and energies, per Mn or Fe atom, are from rougher runs with fewer k-points, on the structure relaxed from parallel spins. With the two compared states relaxed and with the full k-points, this state lies 70 meV per Mn or Fe atom below parallel spins. The list leaves out further states, from +34 up. In the list, the states at 0, +15.9, +33 and +72 are metals.", "This order ends lower than in the list, after a relaxation that strains the crystal by up to 3.6% and shifts atoms by up to 0.10 Å.", "The electrons with a U may settle in several states, and this is the lowest that a search found in this cell. The orbitals with a U have less symmetry than the starting structure, and the atoms were free to follow. A run that starts from free atoms' orbitals, with high parallel spins, ends instead in a metal. That lies 3 meV per atom above the lowest state that a search of the orbitals finds, with both on a starting guess that a learned potential had relaxed and DFT hadn't."]}}